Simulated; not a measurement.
{"formula": "Y12Co6Sn", "space_group": "Im-3", "property": "magnetic moments under pressure", "method": {"name": "r²SCAN, from cells of slightly less and more volume with the shape and atoms relaxed, at 0 K", "program": "dft", "known_error": "In our tests of r²SCAN on three strongly magnetic metals, the net moment's fall with pressure was within 12% of the measured one in two of them, but three times too small in YFe₂, and in 29 crystals whose d ln m/d ln V was 1 or more, another meta-GGA found no magnetic order in half, and typically differed by a factor of two in the rest."}, "notes": ["The values leave out spin–orbit coupling.", "The remaining notes are on the crystal's structure and ground state.", "r²SCAN puts the magnetic metals Cr, Fe and Co too low in energy beside many of their compounds, so one that has been made can seem unstable, most of all where that element is among its competing phases.", "r²SCAN can give a metal moments that are too large, or that the real one lacks, and can choose the wrong order."], "values": {"log_moment_slope_with_log_volume": 2.88, "hydrostatic_bulk_modulus_GPa": 54.3}, "structure": {"cell": {"a": 9.727}, "sites": [["Y", "24g", 0, 0.1931, 0.3024], ["Co", "12e", 0.1108, 0, 0.5], ["Sn", "2a", 0, 0, 0]], "relaxed_in": "r²SCAN", "starting_structure": "a calculated one from the Alexandria database"}, "ground_state": {"method": "r²SCAN", "program": "dft", "energy_above_hull_meV_per_atom": 13, "magnetic_order": "ferrimagnetic"}, "notes_on_the_results": {"notes": ["With 2% less and more volume (steps of 0.02 in ln V), and the shape and atoms relaxed, in the same magnetic order, the pressure changes by +1.13 and −1.04 GPa, which is a bulk modulus of 54.3 GPa.", "The integral of the spin density's size, which is 0.60 μB per atom, changes by −5.99% when squeezed and by +5.51% when stretched, so d ln m/d ln V is 2.88. The net moment changes by −0.109 and +0.169 μB per formula unit."]}, "run_times": {"this_property": ["r²SCAN relaxation in a fixed cell, 3 runs (19 atoms, 6×6×6 k-mesh, spin-polarised): from 24 s (1 step) to 53 s (4 steps) on 16 vCPUs (AMD EPYC), summing to 2.1 min."]}}